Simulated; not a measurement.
{"formula": "CsCuCrF6", "space_group": "Imma", "property": "relaxed structure and formation energy", "method": {"name": "r²SCAN+U (U = 3 eV on Cu and 1 eV on Cr)", "program": "dft", "known_error": "On oxides, oxysalts and halides of mono- and divalent Cu in our tests, each left out of the fit of its elements' energies, it missed measured formation enthalpies by 0.02 eV per atom on average. Its competing phases and elements may have used any of our builds. Put on one zero, their energies agreed within 0.13 meV per atom in nine of ten, but about one magnetic run in fifty ended in another state."}, "notes": ["A learned potential took the relaxation's first steps, and DFT finished it. No distortion of lower symmetry was looked for, except any that an order of spins or orbitals brings, so the crystal may be unstable against one.", "The hull is built from a list of measured and predicted phases of these elements, in the same method. Most of those were relaxed by a learned potential and then loosely by DFT, which in a few left the potential's cell as it was.", "The energies of the metals with a U, and of O₂, F₂ and Cl₂, each have a shift that is fitted to measured formation enthalpies.", "In our tests on fluorides of Cr and Co, the method favoured the metal's higher valence by about 0.2 eV per metal atom, which bears on the energy above the hull.", "A label such as F1 counts that element's sites, in the structure's order.", "The formation energy is relative to bcc Cs, Cu's fitted energy, Cr's fitted energy and F₂'s fitted energy.", "Our list of phases has no other structure of this formula, so none was compared.", "The relaxed crystal is itself among the listed phases, one from the Materials Project.", "Its gap is called direct or indirect in the zone of the magnetic cell, which is twice as large as the crystal's primitive cell and folds its bands.", "In our tests on five chlorides and bromides, the gap in r²SCAN with a U was up to 1.5 eV too narrow. We have tested no fluoride, whose gap may be several eV too narrow.", "r²SCAN+U can choose the wrong magnetic order, or give one to a crystal that really has none."], "caution": "Some of these results are doubtful; see the notes after them.", "values": {"formation_energy_eV_per_atom": -2.731, "energy_above_hull_meV_per_atom": 0, "band_gap_eV": 2.17, "gap_is_direct": true, "least_direct_gap_eV": 2.17, "density_g_per_cm3": 4.37, "volume_Å3_per_atom": 15.3, "magnetic_order": "antiferromagnetic", "kind_of_order_is_decided_in_this_method": true, "net_moment_μB_per_formula_unit": 0.0, "dimensions_of_bonding": 3, "is_polar": false, "nearest_neighbours_Å": {"Cr–F": 1.9, "Cu–F": 1.9, "Cs–F": 3.08}, "neighbours": {"Cs": "6 F (4 at 3.08, 1 at 3.22 and 1 at 3.41 Å) [6 more F at 3.60 to 3.67 Å]", "Cu": "6 F (2 at 1.90 and 4 at 2.07 Å) [CuF₆ octahedron, angles 86 to 94°]", "Cr": "6 F (4 at 1.90 and 2 at 1.94 Å) [CrF₆ octahedron]", "F1": "2 Cu at 1.90 Å (138° apart) and 1 Cs at 3.22 Å", "F2": "2 Cr at 1.94 Å (144° apart) and 1 Cs at 3.41 Å", "F3": "1 Cr at 1.90 Å, 1 Cu at 2.07 Å (Cr–F–Cu 135°) and 1 Cs at 3.08 Å"}, "shortest_distances_of_other_pairs_Å": {"Cu–Cu": 3.54, "Cu–Cr": 3.67, "Cr–Cr": 3.69}, "lowest_mixture_of_other_formulas": [{"formula": "CsCrF4", "space_group": "P-62m", "share_of_atoms": 0.667, "formation_energy_eV_per_atom": -3.119, "structure_is_from": "the Materials Project"}, {"formula": "CuF2", "space_group": "P2_1/c", "share_of_atoms": 0.333, "formation_energy_eV_per_atom": -1.878, "structure_is_from": "the Materials Project"}], "energy_above_that_mixture_meV_per_atom": -25}, "structure": {"cell": {"a": 7.083, "b": 7.376, "c": 10.542}, "sites": [["Cs", "4e", 0, 0.25, 0.6197], ["Cu", "4c", 0.25, 0.25, 0.25], ["Cr", "4a", 0, 0, 0], ["F", "4e", 0, 0.25, 0.3142], ["F", "4e", 0, 0.25, 0.9436], ["F", "16j", 0.1922, 0.0453, 0.1212]], "relaxed_in": "r²SCAN+U (U = 3 eV on Cu and 1 eV on Cr)", "before_relaxation": {"source": "a calculated one from the Materials Project", "space_group": "Imma", "cell": {"a": 7.312, "b": 7.431, "c": 10.635}, "sites": [["Cs", "4e", 0, 0.25, 0.622], ["Cu", "4c", 0.25, 0.25, 0.25], ["Cr", "4a", 0, 0, 0], ["F", "4e", 0, 0.25, 0.3173], ["F", "4e", 0, 0.25, 0.9377], ["F", "16j", 0.1916, 0.0484, 0.1213]]}}, "notes_on_the_results": {"notes": ["Through its 6 F, Cu shares corners with 2 Cu (Cu–F–Cu 138°) and 4 Cr. Through its 6 F, Cr shares corners with 4 Cu and 2 Cr (Cr–F–Cr 144°). That count leaves out Cs.", "In its magnetic order, a distortion shifts atoms by up to 0.01 Å, which is averaged out in the structure that is given.", "Occupations of the d shells' natural orbitals, out of 1 for each spin, with U = 1 eV on Cr and 3 eV on Cu: Cu, majority 1.00, 0.99 × 4 and minority 1.00 × 3, 0.99, 0.18; Cr, majority 0.97 × 3, 0.25, 0.22 and minority 0.21, 0.18, 0.10, 0.09, 0.08.", "The electrons with a U may settle in several states, and this is the lowest that a search found in this cell."]}, "run_times": {"relaxation_and_ground_state": ["r²SCAN+U single point, 9 runs (18 atoms): from 11 s (45 k-points, spin-polarised) to 21 s (4×4×4 k-mesh, spin-polarised, light settings) on 4 vCPUs (AMD EPYC), summing to 2.5 min.", "r²SCAN+U single point, 17 runs (spin-polarised): from 7 s (36 atoms, 12 k-points, light settings) to 1.9 min (36 atoms, 96 k-points) on 16 vCPUs, summing to 8.0 min.", "r²SCAN+U search for the lowest filling of the orbitals, 2 runs (spin-polarised, light settings): 27 s (36 atoms, 4 k-points) and 32 s (18 atoms, 2×2×2 k-mesh) on 4 vCPUs.", "r²SCAN+U relaxation, 3 runs (spin-polarised): from 20 s (36 atoms, 18 k-points, 6 steps) to 25 s (36 atoms, 18 k-points, 5 steps) on 16 vCPUs, summing to 70 s.", "r²SCAN+U single point with band energies, 2 runs (36 atoms, 96 k-points, spin-polarised): 68 s (bands at 52 k-points) and 2.5 min (bands at 21 k-points) on 16 vCPUs.", "Together these used 3.6 vCPU-hours."]}}